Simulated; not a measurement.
{"formula": "Pd3Zn", "space_group": "Pmmn", "property": "electric field gradients and quadrupole couplings", "method": {"name": "r²SCAN", "program": "our DFT code", "known_error": "In our tests on 74 crystals, 83 quadrupole couplings of various elements lay typically 10% from the measured ones, and within 25% four times in five, though small ones can be far off."}, "notes": ["The gradients are for atoms at rest. Vzz is the tensor's principal value of largest size. A coupling is the size of eQVzz/h, for the isotope's tabulated quadrupole moment Q (Stone, IAEA, INDC(NDS)-0833, 2021). A site's number counts its element's sites in the structure's order."], "caution": "Some of these results are doubtful; see the notes after them.", "values": {"sites": {"Pd1": {"Vzz_1e21_V_per_m2": 2.11, "asymmetry": 0.54, "isotope": "105Pd", "quadrupole_coupling_size_MHz": 33.7, "highest_NQR_line_MHz": 9.61}, "Pd2": {"Vzz_1e21_V_per_m2": 0.94, "asymmetry": 0.35, "isotope": "105Pd", "quadrupole_coupling_size_MHz": 15.1, "highest_NQR_line_MHz": 4.41}, "Zn": {"Vzz_1e21_V_per_m2": 0.39, "asymmetry": 0.07, "Vzz_axis": "along a", "isotope": "67Zn", "quadrupole_coupling_size_MHz": 1.15, "highest_NQR_line_MHz": 0.345}}}, "structure": {"origin_choice": 2, "cell": {"a": 4.493, "b": 5.516, "c": 4.702}, "sites": [["Pd", "2a", 0.25, 0.25, 0.1643], ["Pd", "4e", 0.25, 0.5024, 0.6704], ["Zn", "2b", 0.25, 0.75, 0.1696]], "relaxed_in": "r²SCAN", "starting_structure": "a calculated one from the Open Quantum Materials Database"}, "ground_state": {"method": "r²SCAN", "program": "our DFT code", "energy_above_hull_meV_per_atom": 31, "magnetic_order": "none"}, "notes_on_the_results": {"notes": ["The gradient at Pd1 and Pd2 is what is left of large parts that cancel. In our repeats of gradients over 0.3 × 10²¹ V/m² that passed our other checks, our DFT code's and VASP's sizes differed by over a quarter at 3 of 36 sites of Pd and 12 of 55 of Pt.", "At Pd1 and Pd2, a coarser mesh of k-points may change the gradient by up to a quarter, or by 0.04 × 10²¹ V/m² where it is small.", "The remaining notes are on the crystal's structure and ground state.", "Another structure of this formula, one from the Materials Project in space group I4/mmm, lies 7 meV per atom below the crystal."]}, "run_times": {"this_property": ["Our DFT code, r²SCAN single point with electric field gradients, 2 runs (8 atoms): 19 s (1,584 k-points) and 35 s (3,380 k-points) on 16 vCPUs (Intel Xeon)."]}}